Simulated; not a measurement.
{"formula": "NaH2AsO4·H2O", "space_group": "P2_1/m", "property": "Seebeck coefficient against doping and temperature", "of": {"carriers": "holes"}, "method": {"name": "Boltzmann equation at a constant relaxation time, on r²SCAN's bands with spin–orbit coupling and without rVV10", "program": "The DFT code and BoltzTraP2 26.3.1", "known_error": "In our only tests with gaps over 1 eV in r²SCAN, on three oxides and TiCoSb, whose gaps reach 2.2 eV, it fell short of all 14 measured coefficients, typically by a third."}, "notes": ["BoltzTraP2 interpolated the bands from 156 k-points that symmetry leaves distinct, and misses further points near the edges by about 1 meV.", "Each mass is that of one parabolic band with as many holes and the same conductivity or Seebeck coefficient.", "The values without an axis are for grains of all orientations side by side. In so low a symmetry the axes are the conductivity's principal ones, which are found anew at each doping and temperature.", "While one sign of carrier conducts, the coefficient depends on how the relaxation time changes with energy, and not on its length. The second set of values has scattering in proportion to the density of states, which in doped crystals missed measurements by more, nearly always falling short, and sometimes had the wrong sign.", "Doping only moves the Fermi level in the static crystal's bands, which is crude at 10²¹ per cm³. Phonon drag and polarons are left out, and whether the crystal can be so doped or so heated isn't calculated.", "The remaining notes are on the crystal's structure and ground state.", "The gap in r²SCAN+rVV10 is typically 20 to 30% too narrow, by our tests."], "caution": "Some of these results are doubtful; see the notes after them.", "structure": {"cell": {"a": 5.353, "b": 7.06, "c": 5.844, "beta": 92.54}, "sites": [["Na", "2a", 0, 0, 0], ["H", "2e", 0.3256, 0.25, 0.7946], ["H", "2e", 0.4542, 0.25, 0.0387], ["H", "4f", 0.2526, 0.059, 0.415], ["As", "2e", 0.6882, 0.25, 0.4775], ["O", "2e", 0.2905, 0.25, 0.9581], ["O", "2e", 0.3746, 0.25, 0.5013], ["O", "2e", 0.7728, 0.25, 0.2097], ["O", "4f", 0.1926, 0.5682, 0.3542]], "relaxed_in": "r²SCAN+rVV10", "starting_structure": "a measured one, of the deuterated compound, from the Crystallography Open Database"}, "values": {"net_doping_per_cm3": [1e+18, 1e+19, 1e+20, 1e+21], "seebeck_coefficient_microvolt_per_K": {"300 K": [779, 580, 382, 187], "600 K": [840, 642, 443, 246], "900 K": [880, 682, 483, 286]}, "seebeck_coefficient_with_scattering_by_density_of_states_microvolt_per_K": {"300 K": [737, 539, 341, 146], "600 K": [812, 613, 415, 219], "900 K": [864, 666, 467, 271]}, "seebeck_coefficient_by_axis_microvolt_per_K": {"best conducting": {"300 K": [774, 575, 377, 182], "600 K": [820, 622, 423, 223], "900 K": [843, 645, 446, 246]}, "second": {"300 K": [800, 602, 404, 209], "600 K": [891, 692, 494, 299], "900 K": [939, 741, 543, 346]}, "third": {"300 K": [771, 573, 374, 179], "600 K": [843, 645, 447, 250], "900 K": [894, 696, 498, 301]}}, "conductivity_over_relaxation_time_1e18_per_ohm_m_s": {"300 K": [0.0036, 0.036, 0.35, 3.3], "600 K": [0.0022, 0.022, 0.22, 2.1], "900 K": [0.0016, 0.016, 0.16, 1.5]}, "conductivity_over_relaxation_time_by_axis_1e18_per_ohm_m_s": {"best conducting": {"300 K": [0.0077, 0.077, 0.77, 7.0], "600 K": [0.0044, 0.044, 0.43, 4.0], "900 K": [0.0028, 0.028, 0.28, 2.6]}, "second": {"300 K": [0.0021, 0.021, 0.21, 2.0], "600 K": [0.0017, 0.017, 0.17, 1.7], "900 K": [0.0016, 0.016, 0.16, 1.6]}, "third": {"300 K": [0.00082, 0.0082, 0.081, 0.72], "600 K": [0.00049, 0.0049, 0.049, 0.46], "900 K": [0.00037, 0.0037, 0.037, 0.36]}}, "fermi_level_below_the_valence_band_top_eV": {"300 K": [-0.18, -0.12, -0.06, 0.0], "600 K": [-0.42, -0.3, -0.18, -0.06], "900 K": [-0.67, -0.49, -0.31, -0.13]}, "conductivity_mass_in_electron_masses": {"300 K": [7.9, 7.9, 8.0, 8.7], "600 K": [13, 13, 13, 14], "900 K": [18, 18, 18, 19]}, "seebeck_mass_in_electron_masses": {"300 K": [9.1, 9.1, 9.1, 8.6], "600 K": [7.3, 7.3, 7.3, 7.1], "900 K": [6.6, 6.6, 6.6, 6.5]}, "highest_power_factor_over_relaxation_time_1e10_W_per_m_K2_s": {"300 K": 11, "600 K": 12, "900 K": 12}, "doping_at_that_power_factor_per_cm3": {"300 K": 1e+21, "600 K": 1e+21, "900 K": 1e+21}, "seebeck_coefficient_at_that_power_factor_microvolt_per_K": {"300 K": 187, "600 K": 246, "900 K": 286}, "gap_of_these_bands_eV": 4.85}, "ground_state": {"method": "r²SCAN+rVV10", "program": "dft", "energy_above_hull_meV_per_atom": 0, "magnetic_order": "none"}, "notes_on_the_results": {"notes": ["The holes are so heavy that they may hop rather than move in bands, which the calculation assumes.", "The bands have a gap of 4.85 eV, against a gap of 4.85 eV without spin–orbit coupling.", "Within 0.3 eV of their top, the valence bands have maxima at the zone-boundary point k = (0.5, 0, −0.5) (one valley), at the zone-boundary point k = (0.5, 0.5, −0.5) (one valley, 0.06 eV lower), at a point near k = (0.19, 0, 0.18) (2 valleys, 0.15 eV lower), at the zone-boundary point k = (0.5, 0, −0.5) (one valley, 0.22 eV lower) and further off at other points. Here k is in the reciprocal axes of the conventional cell. Valleys with a barrier of under 15 meV between them count as one.", "The highest power factor is sought among the dopings of 10¹⁷ to 10²¹ per cm³ that give the coefficient the carriers' own sign, and leave the Fermi level within 0.5 eV of the gap. At 300, 600 and 900 K it is still rising at one of those limits.", "The remaining notes are on the crystal's structure and ground state.", "Its volume ends 6% smaller than in the measured structure from which it began. The calculation leaves out thermal and zero-point expansion."]}, "run_times": {"this_property": ["r²SCAN single point (22 atoms, 48 k-points): 7 s on 4 vCPUs (AMD EPYC).", "r²SCAN single point (22 atoms, 180 k-points): 7 s on 16 vCPUs (AMD EPYC).", "r²SCAN single point with band energies (22 atoms, 48 k-points, bands at 103 k-points): 7 s on 16 vCPUs (AMD EPYC).", "r²SCAN single point with band energies, 2 runs (22 atoms, 48 k-points): 10 s (bands at 17 k-points) and 11 s (bands at 28 k-points) on 4 vCPUs (AMD EPYC).", "r²SCAN+SOC single point with band energies, 3 runs (22 atoms, 48 k-points): from 15 s (bands at 42 k-points) to 27 s (bands at 62 k-points) on 16 vCPUs, summing to 64 s.", "BoltzTraP2, band interpolation and Boltzmann transport (22 atoms, 14 bands, 156 irreducible k-points): 6 s on 4 vCPUs (AMD EPYC).", "BoltzTraP2, band interpolation and search for valleys (22 atoms, 14 bands, 156 irreducible k-points): 3 s on 4 vCPUs (AMD EPYC).", "Together these used 23 vCPU-minutes."]}}